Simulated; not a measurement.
{"formula": "CsCO2N5", "space_group": "C2/c", "property": "refractive index and optical absorption", "method": {"name": "r²SCAN by independent particles, moved to HSE06's gap, without excitons, local fields, phonons or spin–orbit coupling", "program": "dft", "known_error": "In our tests on 54 crystals with direct gaps over 1.2 eV, it missed the refractive index measured below the gap by 3% on average, while Abbe numbers were about a quarter too high, and absorption near the edge was often only half the measured."}, "notes": ["Local fields, which are strong in a molecule or a molecular ion, would lower the index most along its bonds, and can halve the birefringence, though they hardly changed a carbonate's.", "Coordinates of k are in the reciprocal axes of the conventional cell.", "The remaining notes are on the crystal's structure and ground state.", "The gap in r²SCAN is typically 20 to 30% too narrow, by our tests."], "structure": {"cell": {"a": 16.128, "b": 4.892, "c": 14.894, "beta": 105.41}, "sites": [["Cs", "8f", 0.1164, 0.0553, 0.3916], ["C", "8f", 0.1352, 0.3239, 0.1341], ["O", "8f", 0.1946, 0.0403, 0.7231], ["O", "8f", 0.245, 0.072, 0.107], ["N", "8f", 0.0355, 0.4104, 0.6388], ["N", "8f", 0.0691, 0.3326, 0.57], ["N", "8f", 0.0767, 0.3715, 0.1807], ["N", "8f", 0.1326, 0.501, 0.0655], ["N", "8f", 0.1953, 0.1044, 0.1564]], "relaxed_in": "r²SCAN", "starting_structure": "a measured one from the Crystallography Open Database"}, "values": {"refractive_index_at_long_wavelengths": 1.71, "electronic_permittivity": 2.91, "refractive_index_at_589_nm": 1.75, "refractive_index_at_589_nm_by_polarisation": {"at 52° from c": 1.64, "along b": 1.76, "at 37° from a": 1.84}, "birefringence_at_long_wavelengths": 0.197, "birefringence_at_589_nm": 0.204, "abbe_number": 23, "onset_of_direct_absorption_at_1_per_μm_eV": 4.3, "onset_above_band_gap_eV": 0.03, "onset_of_direct_absorption_at_10_per_μm_eV": 4.35, "direct_absorption_at_589_nm_per_μm": 0, "efficiency_of_an_ideal_solar_cell_0.5_μm_thick_by_direct_absorption_percent": 0.0}, "ground_state": {"method": "r²SCAN", "program": "dft", "energy_above_hull_meV_per_atom": 614, "magnetic_order": "none"}, "notes_on_the_results": {"notes": ["Every transition is moved up by 1.14 eV, which makes the least direct gap 4.30 eV, as in HSE06. The band gap in HSE06 is 4.27 eV, and without phonons nothing is absorbed between the two.", "The transition across r²SCAN's least direct gap, at a point near k = (0, 0.35, 0), is weak: its Kane energy 2|p|²/m is 0.03 eV, as a mean over polarisations. That is summed over the 2 transitions within about 0.03 eV of the lowest. The first transition at that point whose mean Kane energy is 1 eV or more lies 0.41 eV higher. But absorption is strong just above that gap, so the transition across the least direct gap doesn't describe the edge.", "The polarisations' onsets lie close together: their spread, from where one reaches 1 per μm to where all do, is 0.02 eV.", "Up to 11 eV, the mean ε₂, smoothed, has 6 peaks, of which the lowest in energy and the most prominent are 4.2 at 4.8 eV, 3.3 at 6.0 eV, 2.9 at 8.1 eV and 3.1 at 9.7 eV.", "The onsets share the error of HSE06's gap. In our tests on crystals other than halides to which it gave 4 to 6 eV, HSE06 missed 14 measured band gaps by 0.4 eV on average, nearly always too narrow, and 28 edges of absorption by as much, either way."]}, "run_times": {"this_property": ["HSE06 single point with band energies (36 atoms, 15 k-points, bands at 8 k-points): 44 s on 16 vCPUs (AMD EPYC).", "r²SCAN single point with independent-particle optics, 2 runs (36 atoms, 36 k-points): 19 s (1 k-point for the optics, 59 empty bands) and 4.0 min (117 empty bands) on 16 vCPUs (AMD EPYC).", "Together these used 81 vCPU-minutes."]}}